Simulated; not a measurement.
{"title": "an adsorbed Nb atom taking Br from the terrace, and leaving as NbBr, on Nb(110) with 1 Br on the cell's terrace", "sort": "a metal adatom's uptake of a ligand, and its desorption", "process": "chemical etching, by neutral molecules or atoms in a vacuum, with no ions, light or solvent", "equation": "*Nb + *Br → NbBr(g)", "notation": "A star marks an atom or group that is bound to the metal, and (g) one molecule in the gas. The adatom is written with every ligand that touches it, whether or not that also touches the terrace.", "surface": "Nb(110), with one Nb adatom as *Nb, and 1 further Br on the terrace in each cell (0.8 per nm²). A learned potential relaxed 240 arrangements, and DFT 3 of the lowest that have just those ligands on the adatom, a further Br near it and a whole terrace. The lowest that kept those ligands and the terrace in DFT is used, and another form may be lower.", "series": [{"series": "A metal's adatom takes a ligand from the terrace and desorbs (the element that it takes: Br; the atoms of that element that it already has: 0; its other ligands, which are O atoms: 0; the atoms of that element on the cell's terrace: 1)", "what_changes": "the metal and its face", "here": "Nb on Nb(110)"}, {"series": "A metal's adatom takes a ligand from the terrace and desorbs (the metal and its face: Nb on Nb(110); the atoms of that element that it already has: 0; its other ligands, which are O atoms: 0; the atoms of that element on the cell's terrace: 1)", "what_changes": "the element that it takes", "here": "Br"}, {"series": "A metal's adatom takes a ligand from the terrace and desorbs (the metal and its face: Nb on Nb(110); the element that it takes: Br; its other ligands, which are O atoms: 0; the atoms of that element on the cell's terrace: 1)", "what_changes": "the atoms of that element that it already has", "here": 0}], "method": {"slab": "The slab was cut from the bulk crystal, with 4 atomic layers. The lowest 2 are held at the bulk's places. For this record DFT relaxed all but the 32 held atoms of the slab's 66 (Nb₆₅Br), in a periodic cell of 11.41 by 11.41 Å at 109° (1.23 nm²) that is 22.5 Å high.", "dft": "Plane-wave PAW DFT, with a cutoff of 510 eV (around which the plane waves fade out), a 3×3 mesh of k-points centred on Γ, Gaussian smearing of 0.2 eV and a dipole correction. Each gas is one molecule in a box, at the same cutoff. Structures were converged on r²SCAN+rVV10's own forces, to 0.03 eV/Å unless a doubt says otherwise, by our optimiser, in which a learned potential only chooses the next point. Each energy is then a single point with a search for lower electronic states, magnetic ones included. The values in rev-vdW-DF2 and RPBE are such single points on r²SCAN+rVV10's structures, and not those methods' own minima or saddles. RPBE has no dispersion term, so can put a state that dispersion binds, as it does a large adsorbed molecule, far too high.", "search": "Paths were searched with the potential PET-MAD (PET-MAD-S 1.6, learned from r²SCAN without spin), with D3(BJ) added. From 2 choices of reacting atoms it relaxed 96 poses with the bonds half made, tried to climb from 4 of them to saddles, and drove the bonds from 10 other starts, and found 11 paths, repeats included. The choices were of these sorts: with Br pulled along the terrace; with Br pulled off the terrace. 4 of the lowest paths were then tried in DFT. Each saddle has a negative curvature in DFT, and was followed down on both sides. A lower path, or another reaction altogether, may exist. Beside those counts, a second search from 27 new starts, with another learned potential, offered DFT two further paths. Lastly, a learned potential tried 80 hops, turns and uptakes, in search of a lower route, with any minima that the terrace's symmetry or an exchange of like atoms relates taken as one. DFT sized 1 route, by a few steps of relaxation at new minima, and across the proposed modes of new saddles. The record gives the best that DFT then followed, with each saddle converged and followed down on both sides. Not every saddle's vibrations were calculated, and at those without, only a few directions were tested for a second negative curvature.", "zero_point_terms": "They are harmonic, from the vibrations of 9 atoms at and around the reacting bonds, with all the others held.", "warnings": "The optimiser's points go through the program's interface for dynamics, which can warn of a trajectory's energy whenever the search jumps to an unrelated structure. A real change of electronic state at a given structure shows against its single point, and is then listed as a doubt."}, "known_errors": ["This sort of step hasn't been checked against measurements. In a related check of 14 measured bonds of H, O, Cl and I atoms to metals, r²SCAN+rVV10 overbound by a mean 12% (28% in the four with a halogen), where RPBE erred by 5%.", "In 25 such steps whose site and path were searched again, from other seeds and harder, the barrier moved by a mean 0.09 eV (16%). It fell by 0.1 to 0.2 eV in four, and rose by 0.1 to 0.5 eV in six. ", "Energies are electronic ones, extrapolated to no smearing, with no zero-point, thermal or entropy terms and no spin–orbit coupling. They hold for this slab and coverage, and the slab's size wasn't varied for this case.", "The adatom stands for one that a step edge, an ion or earlier etching has supplied, and the cost of making it isn't included. Real metals often etch through a thicker reacted layer, or as dimers and trimers, which weren't calculated."], "doubts": ["The leaving molecule has an open shell, for which semilocal DFT without spin–orbit coupling is less sure. That bears only on the energies to the gas.", "Some of these results are doubtful; see the notes after them."], "reacting_bonds": {"mechanism_searched": "The adatom binds one more Br, which may also stay bound to the terrace. The path ends at the adsorbed NbBr, if that has a minimum, and the desorption is then given only as an energy.", "bonds_to_form": ["Nb65–Br66"], "bonds_free_to_break_or_stay": ["Nb50–Br66", "Nb51–Br66", "Nb62–Br66"]}, "outcome": "4 saddles were found on the path. The step's largest rise is from the surface before the step to the products apart. The barrier's saddle is that of the approach across the terrace, with the new bond's atoms still 5.2 Å apart. The new bond forms over another saddle than the barrier's, which r²SCAN+rVV10 puts at +0.27 eV from the surface before the step. At the path's end the new ligand is on 3 terrace atoms.", "values": [{"quantity": "barrier", "definition": "The energy of saddle 2 less that of the surface before the step. It's the path's largest rise from a minimum to a later saddle.", "eV": {"r²SCAN+rVV10": 0.38, "rev-vdW-DF2": 0.35, "RPBE": 0.33}, "agreement": "The slab's 2 methods with dispersion span 0.03 eV, or 8% of r²SCAN+rVV10's value.", "zero_point_term_to_add_eV": {"r²SCAN+rVV10": -0.01}}, {"quantity": "reverse barrier", "definition": "The energy of saddle 3 less that of the path's end. It's the largest such rise on the way back from the path's end, from a minimum that has the new bond, and before any clearly lower one that lacks it.", "eV": {"r²SCAN+rVV10": 0.17, "rev-vdW-DF2": 0.19, "RPBE": 0.15}, "agreement": "The slab's 2 methods with dispersion span 0.02 eV, or 12% of r²SCAN+rVV10's value."}, {"quantity": "largest rise", "definition": "Each method's own largest rise from one state to a later one, between the reactants and the products, among the states that it calculated. In r²SCAN+rVV10 it's from the surface before the step to the products apart.", "eV": {"r²SCAN+rVV10": 5.97, "rev-vdW-DF2": 6.14, "RPBE": 4.92}, "agreement": "The slab's 2 methods with dispersion span 0.17 eV, or 3% of r²SCAN+rVV10's value.", "zero_point_term_to_add_eV": {"r²SCAN+rVV10": -0.05}}, {"quantity": "reaction energy", "definition": "The energy of the products apart less that of the surface before the step. It's negative where the step releases energy. The surface after was relaxed from an earlier path's end, and may not be in its lowest form.", "eV": {"r²SCAN+rVV10": 5.97, "rev-vdW-DF2": 6.14, "RPBE": 4.92}, "agreement": "The slab's 2 methods with dispersion agree on the sign, and span 0.17 eV, or 3% of r²SCAN+rVV10's value. RPBE, without dispersion, has the same sign as r²SCAN+rVV10.", "zero_point_term_to_add_eV": {"r²SCAN+rVV10": -0.05}}, {"quantity": "reaction energy before anything leaves", "definition": "The energy of the path's end less that of the surface before the step. The path's end may not be the adsorbed product's lowest form.", "eV": {"r²SCAN+rVV10": 0.2, "rev-vdW-DF2": 0.15, "RPBE": 0.18}, "agreement": "The slab's 2 methods with dispersion agree on the sign, and span 0.05 eV, or 25% of r²SCAN+rVV10's value. RPBE, without dispersion, has the same sign as r²SCAN+rVV10.", "zero_point_term_to_add_eV": {"r²SCAN+rVV10": -0.01}}, {"quantity": "desorption energy of what leaves", "definition": "The energy of the products apart less that of the path's end. It includes the surface's relaxation afterwards, and no barrier to it was searched for. The path's end may not be the adsorbed product's lowest form.", "eV": {"r²SCAN+rVV10": 5.77, "rev-vdW-DF2": 5.99, "RPBE": 4.74}, "agreement": "The slab's 2 methods with dispersion agree on the sign, and span 0.22 eV, or 4% of r²SCAN+rVV10's value. RPBE, without dispersion, has the same sign as r²SCAN+rVV10.", "zero_point_term_to_add_eV": {"r²SCAN+rVV10": -0.04}}], "rate_constants": {"about": "log₁₀ of rates in s⁻¹ over one saddle at one site, by harmonic transition-state theory. Each takes its method's energies, and r²SCAN+rVV10's quantum vibrations of the atoms that the zero-point terms cover, with those under 50 cm⁻¹ raised to that. The spread is that of the methods with dispersion. It isn't the whole error, since tunnelling, other paths, anharmonic motion and the other atoms' entropy are left out. None is given where a barrier is too low for the theory, or from a molecule that the method binds by under 3kT. They haven't been checked against measurements, and aren't rates of growth or etching.", "tables": [{"of": "From the surface before the step over saddle 2. The products lie above this saddle, so the whole step can be far slower.", "rates": [{"celsius": 25, "log10_per_second": {"r²SCAN+rVV10": 6.2, "rev-vdW-DF2": 6.8, "RPBE": 7.0}, "spread_in_decades": 0.6}, {"celsius": 250, "log10_per_second": {"r²SCAN+rVV10": 9.0, "rev-vdW-DF2": 9.3, "RPBE": 9.5}, "spread_in_decades": 0.3}, {"celsius": 600, "log10_per_second": {"r²SCAN+rVV10": 10.5, "rev-vdW-DF2": 10.7, "RPBE": 10.7}, "spread_in_decades": 0.2}]}]}, "notes": ["A separate search found no form of the adsorbed product that lies more than 0.05 eV below the path's end in r²SCAN+rVV10.", "In rev-vdW-DF2 the atoms' moments differ much from r²SCAN+rVV10's in the surface before the step, saddle 1, intermediate 1, saddle 2, saddle 3, saddle 4 and the path's end.", "In RPBE the atoms' moments differ much from r²SCAN+rVV10's in saddle 1, saddle 2, saddle 3, saddle 4 and the path's end."], "states": {"about": "All of these are r²SCAN+rVV10's, unless a key names another method. An atom's number is its place in the cell, and a bonded neighbour is any atom within about 1.3 times the sum of the covalent radii, which at a saddle can be a mere contact. Energies count from the surface before the step, with any arriving gas far away. An imaginary wavenumber is from DFT's curvature along a direction that the optimiser's model gave, so its size is a lower limit. Atoms' moments are Hirshfeld's. Where a molecule has no bound empty level, its LUMO is a state of its box. A d band's centre is taken from 10 eV below the Fermi level to 5 eV above. The dipole is the whole cell's, and is positive where its positive end is on top.", "in_order": [{"state": "the surface before the step", "is": "a minimum", "energy_eV": 0.0, "lengths_Å": {"Nb65–Br66": 4.62, "Nb50–Br66": 2.93, "Nb51–Br66": 2.67, "Nb62–Br66": 2.67}, "bonded_neighbours_Å": {"Nb50": "11 Nb at 2.86 to 3.39, Br66 2.93", "Nb51": "10 Nb at 2.67 to 3.52, Br66 2.67", "Nb62": "10 Nb at 2.67 to 3.52, Br66 2.67", "Nb65": "Nb54 2.52, Nb49 2.53, Nb50 2.92, Nb53 2.93", "Br66": "Nb62 2.67, Nb51 2.67, Nb50 2.93, Nb63 3.26"}, "bader_charges_e": {"Nb50": 0.22, "Nb51": 0.08, "Nb62": 0.08, "Nb65": -0.11, "Br66": -0.68}, "moments_muB": {"cell": 0.88, "Nb50": 0.01, "Nb51": -0.01, "Nb62": -0.01, "Nb65": 1.02, "Br66": 0.0}, "work_function_eV": 4.15, "d_band_centres_from_the_fermi_level_eV": {"Nb50": 0.66, "Nb51": 0.6, "Nb62": 0.6, "Nb65": 0.65}, "dipole_e_Å": 0.39}, {"state": "the path's start", "is": "a minimum", "energy_eV": 0.0, "lengths_Å": {"Nb65–Br66": 4.62, "Nb50–Br66": 2.93, "Nb51–Br66": 2.67, "Nb62–Br66": 2.67}}, {"state": "saddle 1", "is": "a saddle", "energy_eV": 0.34, "lengths_Å": {"Nb65–Br66": 6.25, "Nb50–Br66": 3.27, "Nb51–Br66": 2.67, "Nb62–Br66": 2.68}, "angles_deg": {"Nb50–Br66–Nb65": 37, "Nb51–Br66–Nb65": 79, "Nb62–Br66–Nb65": 88}, "imaginary_wavenumber_per_cm": 43, "bonded_neighbours_Å": {"Nb50": "10 Nb at 2.79 to 3.38, Br66 3.27", "Nb51": "Br66 2.67, 10 Nb at 2.78 to 3.49", "Nb62": "Br66 2.68, 10 Nb at 2.79 to 3.49", "Nb65": "Nb53 2.47, Nb54 2.48, Nb58 3.13, Nb49 3.25", "Br66": "Nb51 2.67, Nb62 2.68, Nb63 2.93, Nb50 3.27"}, "bader_charges_e": {"Nb50": 0.02, "Nb51": 0.1, "Nb62": 0.09, "Nb65": -0.05, "Br66": -0.67}, "moments_muB": {"cell": 0.79, "Nb50": -0.06, "Nb51": -0.01, "Nb62": 0.01, "Nb65": 1.22, "Br66": 0.0}, "work_function_eV": 4.15, "dipole_e_Å": 0.38, "other_bonds_since_the_reactants": "Nb58–Nb65 formed, and Nb49–Nb65 and Nb50–Nb65 parted"}, {"state": "intermediate 1", "is": "a minimum", "energy_eV": 0.05, "lengths_Å": {"Nb65–Br66": 5.31, "Nb50–Br66": 3.29, "Nb51–Br66": 2.68, "Nb62–Br66": 2.68}, "bonded_neighbours_Å": {"Nb50": "10 Nb at 2.80 to 3.34", "Nb51": "Br66 2.68, 10 Nb at 2.75 to 3.50", "Nb62": "Br66 2.68, 10 Nb at 2.80 to 3.50", "Nb65": "Nb58 2.51, Nb53 2.53, Nb57 2.92, Nb54 2.98", "Br66": "Nb51 2.68, Nb62 2.68, Nb63 2.88"}, "bader_charges_e": {"Nb50": -0.02, "Nb51": 0.08, "Nb62": 0.11, "Nb65": -0.1, "Br66": -0.67}, "moments_muB": {"cell": 0.89, "Nb50": 0.0, "Nb51": -0.01, "Nb62": -0.01, "Nb65": 1.03, "Br66": 0.0}, "work_function_eV": 4.16, "dipole_e_Å": 0.37, "other_bonds_since_the_reactants": "Nb57–Nb65 and Nb58–Nb65 formed, and Nb49–Nb65 and Nb50–Nb65 parted"}, {"state": "saddle 2", "is": "a saddle", "energy_eV": 0.38, "lengths_Å": {"Nb65–Br66": 5.16, "Nb50–Br66": 3.35, "Nb51–Br66": 2.69, "Nb62–Br66": 2.69}, "angles_deg": {"Nb50–Br66–Nb65": 115, "Nb51–Br66–Nb65": 124, "Nb62–Br66–Nb65": 65}, "imaginary_wavenumber_per_cm": 43, "bonded_neighbours_Å": {"Nb50": "10 Nb at 2.68 to 3.38", "Nb51": "Br66 2.69, 10 Nb at 2.78 to 3.45", "Nb62": "10 Nb at 2.68 to 3.45, Br66 2.69", "Nb65": "Nb58 2.47, Nb54 2.48, Nb59 3.20, Nb53 3.20", "Br66": "Nb51 2.69, Nb62 2.69, Nb63 2.84"}, "bader_charges_e": {"Nb50": -0.01, "Nb51": 0.09, "Nb62": 0.09, "Nb65": -0.05, "Br66": -0.67}, "moments_muB": {"cell": 0.86, "Nb50": -0.02, "Nb51": 0.01, "Nb62": -0.01, "Nb65": 1.26, "Br66": 0.0}, "work_function_eV": 4.17, "dipole_e_Å": 0.37, "other_bonds_since_the_reactants": "Nb58–Nb65 and Nb59–Nb65 formed, and Nb49–Nb65 and Nb50–Nb65 parted"}, {"state": "intermediate 2", "is": "a minimum", "energy_eV": 0.09, "lengths_Å": {"Nb65–Br66": 5.7, "Nb50–Br66": 3.04, "Nb51–Br66": 2.67, "Nb62–Br66": 2.67}, "other_bonds_since_the_reactants": "Nb55–Nb65, Nb58–Nb65 and Nb59–Nb65 formed, and Nb49–Nb65, Nb50–Nb65 and Nb53–Nb65 parted"}, {"state": "saddle 3", "is": "a saddle", "energy_eV": 0.37, "lengths_Å": {"Nb65–Br66": 4.41, "Nb50–Br66": 3.02, "Nb51–Br66": 2.67, "Nb62–Br66": 2.67}, "angles_deg": {"Nb50–Br66–Nb65": 125, "Nb51–Br66–Nb65": 107, "Nb62–Br66–Nb65": 65}, "imaginary_wavenumber_per_cm": 34, "bonded_neighbours_Å": {"Nb50": "10 Nb at 2.81 to 3.29, Br66 3.02", "Nb51": "Br66 2.67, 10 Nb at 2.73 to 3.49", "Nb62": "Br66 2.67, 10 Nb at 2.79 to 3.49", "Nb65": "Nb59 2.48, Nb58 2.48, Nb63 3.18, Nb54 3.19", "Br66": "Nb51 2.67, Nb62 2.67, Nb50 3.02, Nb63 3.17"}, "bader_charges_e": {"Nb50": 0.05, "Nb51": 0.07, "Nb62": 0.1, "Nb65": -0.05, "Br66": -0.67}, "moments_muB": {"cell": 0.93, "Nb50": 0.01, "Nb51": 0.0, "Nb62": -0.03, "Nb65": 1.25, "Br66": 0.0}, "work_function_eV": 4.14, "dipole_e_Å": 0.39, "other_bonds_since_the_reactants": "Nb58–Nb65, Nb59–Nb65 and Nb63–Nb65 formed, and Nb49–Nb65, Nb50–Nb65, Nb53–Nb65 and Nb54–Nb65 parted"}, {"state": "intermediate 3", "is": "a minimum", "energy_eV": 0.22, "lengths_Å": {"Nb65–Br66": 3.73, "Nb50–Br66": 2.73, "Nb51–Br66": 2.72, "Nb62–Br66": 2.76}, "other_bonds_since_the_reactants": "Nb58–Nb65, Nb59–Nb65, Nb62–Nb65 and Nb63–Nb65 formed, and Nb49–Nb65, Nb50–Nb65, Nb53–Nb65 and Nb54–Nb65 parted"}, {"state": "saddle 4", "is": "a saddle", "energy_eV": 0.27, "lengths_Å": {"Nb65–Br66": 3.34, "Nb50–Br66": 3.07, "Nb51–Br66": 2.68, "Nb62–Br66": 2.7}, "angles_deg": {"Nb50–Br66–Nb65": 125, "Nb51–Br66–Nb65": 106, "Nb62–Br66–Nb65": 63}, "imaginary_wavenumber_per_cm": 47, "bonded_neighbours_Å": {"Nb50": "10 Nb at 2.74 to 3.32, Br66 3.07", "Nb51": "10 Nb at 2.66 to 3.52, Br66 2.68", "Nb62": "Br66 2.70, 11 Nb at 2.80 to 3.52", "Nb65": "Nb58 2.49, Nb63 2.62, Nb59 2.74, Nb62 3.22", "Br66": "Nb51 2.68, Nb62 2.70, Nb50 3.07, Nb63 3.25"}, "bader_charges_e": {"Nb50": 0.03, "Nb51": 0.06, "Nb62": 0.18, "Nb65": -0.01, "Br66": -0.69}, "moments_muB": {"cell": 0.89, "Nb50": -0.01, "Nb51": -0.01, "Nb62": -0.01, "Nb65": 1.05, "Br66": 0.02}, "work_function_eV": 4.15, "dipole_e_Å": 0.38, "other_bonds_since_the_reactants": "Nb58–Nb65, Nb59–Nb65 and Nb63–Nb65 formed, and Nb49–Nb65, Nb50–Nb65, Nb53–Nb65 and Nb54–Nb65 parted"}, {"state": "the path's end", "is": "a minimum", "energy_eV": 0.2, "lengths_Å": {"Nb65–Br66": 2.82, "Nb50–Br66": 3.67, "Nb51–Br66": 2.79, "Nb62–Br66": 2.75}, "bonded_neighbours_Å": {"Nb50": "10 Nb at 2.72 to 3.32", "Nb51": "10 Nb at 2.69 to 3.43, Br66 2.79", "Nb62": "Br66 2.75, 11 Nb at 2.80 to 3.43", "Nb65": "Nb58 2.47, Nb63 2.63, Nb59 2.78, Nb62 3.25, Br66 2.82", "Br66": "Nb62 2.75, Nb51 2.79, Nb65 2.82, Nb63 2.84"}, "bader_charges_e": {"Nb50": -0.07, "Nb51": 0.04, "Nb62": 0.16, "Nb65": 0.1, "Br66": -0.7}, "moments_muB": {"cell": 0.74, "Nb50": 0.0, "Nb51": -0.01, "Nb62": -0.03, "Nb65": 0.91, "Br66": 0.02}, "work_function_eV": 4.16, "dipole_e_Å": 0.38, "other_bonds_since_the_reactants": "Nb58–Nb65, Nb59–Nb65, Nb62–Nb65 and Nb63–Nb65 formed, and Nb49–Nb65, Nb50–Nb65, Nb53–Nb65 and Nb54–Nb65 parted"}, {"state": "the surface after the step", "is": "a minimum", "bonded_neighbours_Å": {"Nb50": "10 Nb at 2.77 to 3.30", "Nb51": "10 Nb at 2.78 to 3.29", "Nb62": "10 Nb at 2.78 to 3.29"}, "bader_charges_e": {"Nb50": -0.11, "Nb51": -0.11, "Nb62": -0.11}, "work_function_eV": 4.67, "dipole_e_Å": 0.04}, {"state": "the leaving gas", "is": "a molecule of NbBr", "lengths_Å": {"Nb65–Br66": 2.44}, "bonded_neighbours_Å": {"Nb65": "Br66 2.44", "Br66": "Nb65 2.44"}, "bader_charges_e": {"Nb65": 0.59, "Br66": -0.59}, "moments_muB": {"molecule": 4.0, "Nb65": 3.94}, "homo_lumo_gap_eV": {"r²SCAN+rVV10": 0.89}}]}, "structures": {"about": "Positions in Å of the reacting groups and the atoms that hold them, with the vacuum along +z. The minima and saddles are r²SCAN+rVV10's. The slab is periodic in its plane, so two bonded atoms may be printed a cell apart.", "the path's start": "Nb49 15.23 5.35 12.80; Nb50 14.27 8.07 13.05; Nb51 13.30 10.90 12.96; Nb53 6.74 5.32 12.95; Nb54 5.74 8.07 12.80; Nb58 8.61 8.03 12.92; Nb59 7.60 10.80 12.93; Nb62 11.27 8.03 12.96; Nb63 10.36 10.83 12.95; Nb65 4.82 6.68 14.70; Br66 12.46 9.34 14.96", "saddle 1": "Nb49 15.29 5.44 12.97; Nb50 14.23 8.06 12.97; Nb51 13.31 10.87 12.95; Nb53 6.72 5.29 12.80; Nb54 5.67 8.13 12.81; Nb58 8.49 8.00 12.94; Nb59 7.62 10.75 12.94; Nb62 11.36 7.98 12.95; Nb63 10.38 10.80 12.96; Nb65 6.28 6.72 14.75; Br66 12.13 9.57 14.96", "saddle 2": "Nb49 15.28 5.37 12.93; Nb50 14.18 8.05 12.96; Nb51 13.34 10.87 12.95; Nb53 6.72 5.46 12.96; Nb54 5.63 8.07 12.80; Nb58 8.64 8.05 12.79; Nb59 7.55 10.70 12.97; Nb62 11.50 7.96 12.98; Nb63 10.36 10.79 13.00; Nb65 7.16 8.07 14.76; Br66 12.06 9.66 14.99", "saddle 3": "Nb49 15.26 5.37 12.91; Nb50 14.31 8.04 12.97; Nb51 13.37 10.84 12.95; Nb53 6.64 5.41 12.94; Nb54 5.77 8.12 12.96; Nb58 8.59 7.98 12.79; Nb59 7.56 10.84 12.83; Nb62 11.42 7.95 12.97; Nb63 10.37 10.69 13.01; Nb65 8.07 9.39 14.77; Br66 12.48 9.36 14.98", "saddle 4": "Nb49 15.27 5.37 12.92; Nb50 14.35 8.02 12.97; Nb51 13.41 10.83 12.95; Nb53 6.63 5.37 12.94; Nb54 5.68 8.08 12.96; Nb58 8.53 8.02 12.78; Nb59 7.55 10.82 12.94; Nb62 11.38 7.95 12.97; Nb63 10.45 10.77 12.87; Nb65 9.14 9.47 14.72; Br66 12.47 9.36 14.99", "the path's end": "Nb49 15.27 5.35 12.91; Nb50 14.38 8.01 12.93; Nb51 13.39 10.78 12.95; Nb53 6.63 5.38 12.93; Nb54 5.68 8.09 12.95; Nb58 8.53 8.02 12.76; Nb59 7.54 10.81 12.93; Nb62 11.44 7.95 12.98; Nb63 10.40 10.78 12.90; Nb65 9.12 9.39 14.73; Br66 11.90 9.71 15.05"}, "notes_on_the_results": {"doubts": ["At saddle 2 none of the step's own bonds is clearly forming or breaking: each is either well beyond a bond's length or little changed by the unstable mode, in which Nb65 moves most. So it's either a very loose saddle or that of another motion on the way, such as a group's turning. Values that rest on it are this path's, and a better path may lie lower."]}, "run_times": ["search for an adatom's site with the learned potential PET-MAD and D3(BJ), 2 runs (66 atoms): 283 to 358 s each on 16 vCPUs (AMD EPYC).", "r²SCAN+rVV10 relaxation, with the learned potential PET-MAD choosing the steps, 3 runs (66 atoms): 184 to 211 s each on 16 vCPUs (AMD EPYC).", "r²SCAN+rVV10 single point, with a search for lower electronic states, 3 runs (66 atoms): 1,154 to 1,549 s each on 16 vCPUs (AMD EPYC).", "r²SCAN+rVV10 relaxations of a molecule in the DFT code, from several shapes and spins (2 atoms): 1,252 s on 8 vCPUs (AMD EPYC).", "search for the step's paths with the learned potential PET-MAD and D3(BJ) (66 atoms): 391 s on 16 vCPUs (AMD EPYC).", "starts for a second search with the learned potential PET-MAD and D3(BJ) (66 atoms): 249 s on 8 vCPUs (AMD EPYC).", "searches for saddles and their ends with a learned potential, and not DFT, 6 runs (66 atoms): 10 to 36 s each on one shared H100.", "single points on a second search's paths with the learned potential PET-MAD and D3(BJ) (66 atoms): 110 s on 4 vCPUs (AMD EPYC).", "r²SCAN+rVV10 relaxation, with the learned potential PET-MAD choosing the steps, 6 runs (64 to 66 atoms): 373 to 1,228 s each on 32 vCPUs (AMD EPYC, AMD EPYC 9755).", "r²SCAN+rVV10 single point, with a search for lower electronic states, 18 runs (64 to 66 atoms): 252 to 679 s each on 32 vCPUs (AMD EPYC, AMD EPYC 9755, Intel Xeon).", "r²SCAN+rVV10 search for saddles and their ends in the DFT code, with the learned potential PET-MAD choosing the steps, 2 runs (66 atoms): 6,455 to 9,875 s each on 32 vCPUs (AMD EPYC, Intel Xeon 6975P-C).", "r²SCAN+rVV10 relaxation of a molecule in the DFT code, with the learned potential PET-MAD choosing the steps, 2 runs (2 atoms): 53 to 163 s each on 8 vCPUs (AMD EPYC, Intel Xeon).", "r²SCAN+rVV10 single point of a molecule in the DFT code, with a search for lower electronic states, 2 runs (2 atoms): 55 to 132 s each on 8 vCPUs (AMD EPYC).", "rev-vdW-DF2 single point of a molecule in the DFT code, with a search for lower electronic states (2 atoms): 95 s on 8 vCPUs (AMD EPYC).", "RPBE single point of a molecule in the DFT code, with a search for lower electronic states (2 atoms): 44 s on 8 vCPUs (AMD EPYC).", "rev-vdW-DF2 single point, with a search for lower electronic states, 3 runs (66 atoms): 123 to 253 s each on 32 vCPUs (AMD EPYC, AMD EPYC 9755).", "RPBE single point, with a search for lower electronic states, 3 runs (66 atoms): 180 to 433 s each on 32 vCPUs (AMD EPYC, AMD EPYC 9755, Intel Xeon).", "rev-vdW-DF2 single points on 4 structures in the DFT code, with a search for lower electronic states (66 atoms): 545 s on 32 vCPUs (AMD EPYC).", "RPBE single points on 4 structures in the DFT code, with a search for lower electronic states (66 atoms): 1,099 s on 32 vCPUs (AMD EPYC).", "r²SCAN+rVV10 force constants by finite differences in the DFT code (64 atoms): 981 s on 16 vCPUs (AMD EPYC).", "r²SCAN+rVV10 force constants by finite differences in the DFT code, 8 runs (66 atoms): 1,838 to 4,178 s each on 32 vCPUs (AMD EPYC, AMD EPYC 9755, Intel Xeon).", "r²SCAN+rVV10 force constants by finite differences in the DFT code (2 atoms): 272 s on 8 vCPUs (AMD EPYC).", "relaxations with a learned potential, and not DFT (66 atoms): 1 s on one shared H100.", "r²SCAN+rVV10 rough relaxation of a proposed saddle across its mode in the DFT code, with the learned potential PET-MAD choosing the steps, 3 runs (66 atoms): 477 to 527 s each on 32 vCPUs (AMD EPYC 9755, Intel Xeon 6975P-C).", "r²SCAN+rVV10 rough relaxation of a proposed minimum in the DFT code, with the learned potential PET-MAD choosing the steps, 2 runs (66 atoms): 499 to 526 s each on 32 vCPUs (AMD EPYC 9755).", "rev-vdW-DF2 single points on 5 structures in the DFT code, with a search for lower electronic states (66 atoms): 1,297 s on 32 vCPUs (AMD EPYC 9755).", "RPBE single points on 5 structures in the DFT code, with a search for lower electronic states (66 atoms): 1,673 s on 32 vCPUs (AMD EPYC 9755)."]}